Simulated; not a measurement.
{"formula": "Ba2CrTaO6", "space_group": "Fm-3m", "property": "relaxed structure and formation energy", "method": {"name": "r²SCAN+U (U = 1 eV on Cr)", "program": "dft", "known_error": "On oxides and halides with a U in our tests, it missed measured formation enthalpies by 0.03 eV per atom and volumes by 1% on average. Its competing phases and elements may have used any of our builds. Put on one zero, their energies agreed within 0.13 meV per atom in nine of ten, but about one magnetic run in fifty ended in another state."}, "notes": ["A learned potential took the relaxation's first steps, and DFT finished it. No distortion of lower symmetry was looked for, except any that an order of spins or orbitals brings, so the crystal may be unstable against one.", "The values with spin–orbit coupling rest on a further run, with no atom moved and the spins started along c. All the others leave it out.", "The hull is built from a list of measured and predicted phases of these elements, in the same method. Most of those were relaxed by a learned potential and then loosely by DFT, which in a few left the potential's cell as it was.", "The energies of the metals with a U, and of O₂, F₂ and Cl₂, each have a shift that is fitted to measured formation enthalpies.", "The formation energy is relative to bcc Ba, Cr's fitted energy, bcc Ta and O₂'s fitted energy.", "Its gap is called direct or indirect in the zone of the magnetic cell, which is twice as large as the crystal's primitive cell and folds its bands.", "In our tests on oxides, the gap in r²SCAN with a U missed measured ones by 0.5 eV on average, and was about as often too wide as too narrow.", "r²SCAN+U can choose the wrong magnetic order, or give one to a crystal that really has none."], "caution": "Some of these results are doubtful; see the notes after them.", "structure": {"cell": {"a": 8.061}, "sites": [["Ba", "8c", 0.25, 0.25, 0.25], ["Cr", "4a", 0, 0, 0], ["Ta", "4b", 0.5, 0.5, 0.5], ["O", "24e", 0.2519, 0, 0]], "relaxed_in": "r²SCAN+U (U = 1 eV on Cr)", "before_relaxation": {"source": "a calculated one from the Alexandria database", "space_group": "Fm-3m", "cell": {"a": 8.162}, "sites": [["Ba", "8c", 0.25, 0.25, 0.25], ["Cr", "4a", 0, 0, 0], ["Ta", "4b", 0.5, 0.5, 0.5], ["O", "24e", 0.2528, 0, 0]]}}, "values": {"formation_energy_eV_per_atom": -3.176, "energy_above_hull_meV_per_atom": 0, "band_gap_eV": 2.79, "gap_is_direct": false, "least_direct_gap_eV": 2.93, "density_g_per_cm3": 7.65, "volume_Å3_per_atom": 13.09, "magnetic_order": "antiferromagnetic", "kind_of_order_is_decided_in_this_method": true, "net_moment_μB_per_formula_unit": 0.0, "formation_energy_with_spin_orbit_eV_per_atom": -3.175, "band_gap_with_spin_orbit_eV": 2.78, "dimensions_of_bonding": 3, "is_polar": false, "nearest_neighbours_Å": {"Ta–O": 2.0, "Cr–O": 2.03, "Ba–O": 2.85}, "neighbours": {"Ba": "12 O at 2.85 Å [BaO₁₂ cuboctahedron]", "Cr": "6 O at 2.03 Å [CrO₆ octahedron]", "Ta": "6 O at 2.00 Å [TaO₆ octahedron]", "O": "1 Ta at 2.00 Å, 1 Cr at 2.03 Å (Ta–O–Cr 180°) and 4 Ba at 2.85 Å"}, "shortest_distances_of_other_pairs_Å": {"Ba–Cr": 3.49, "Ba–Ta": 3.49}, "lowest_mixture_of_other_formulas": [{"formula": "Ba5Ta4O15", "space_group": "P-3m1", "share_of_atoms": 0.4, "formation_energy_eV_per_atom": -3.408, "structure_is_from": "the Materials Project"}, {"formula": "BaCr2O4", "space_group": "Pmmn", "share_of_atoms": 0.35, "formation_energy_eV_per_atom": -2.611, "structure_is_from": "the Materials Project"}, {"formula": "Ba4Ta2O9", "space_group": "P6_3/m", "share_of_atoms": 0.25, "formation_energy_eV_per_atom": -3.321, "structure_is_from": "the Materials Project"}], "energy_above_that_mixture_meV_per_atom": -69}, "notes_on_the_results": {"notes": ["Through its 12 O, Ba shares faces with 6 Ba, 4 Cr and 4 Ta, and corners with 12 Ba. Through its 6 O, Cr shares faces with 8 Ba, and corners with 6 Ta. Through its 6 O, Ta shares faces with 8 Ba, and corners with 6 Cr.", "Another structure of this formula, one from the Materials Project in space group P6_3/mmc, lies 1 meV per atom above the crystal, which counts as a tie, and its volume is about 3% larger.", "In rougher runs, whose k-points may differ, another magnetic order lies only 1.8 meV per Cr above the one that is given, and has a gap in r²SCAN+U that is about 0.5 eV wider.", "Occupations of the d shells' natural orbitals, out of 1 for each spin, with U = 1 eV on Cr: Cr, majority 0.98 × 3, 0.29 × 2 and minority 0.23 × 2, 0.10 × 3."]}, "run_times": {"relaxation_and_ground_state": ["The learned potential PET-OMat, first guess at the structure, which DFT may not use (10 atoms): 11 s on 4 vCPUs (AMD EPYC).", "r²SCAN+U single point, 7 runs (spin-polarised): from 8 s (10 atoms, 4×4×4 k-mesh) to 16 s (20 atoms, 32 k-points, light settings) on 4 vCPUs (AMD EPYC), summing to 82 s.", "r²SCAN+U single point (20 atoms, 216 k-points, spin-polarised): 14 s on 16 vCPUs (AMD EPYC).", "r²SCAN+U relaxation (10 atoms, 4×4×4 k-mesh, spin-polarised, 5 steps): 12 s on 4 vCPUs (AMD EPYC).", "r²SCAN+U single point (10 atoms, 4×4×4 k-mesh, light settings): 4 s on 4 vCPUs (AMD EPYC).", "r²SCAN+U single point with band energies, 2 runs (20 atoms, 216 k-points, spin-polarised): 15 s (bands at 12 k-points) and 20 s (bands at 44 k-points) on 16 vCPUs (AMD EPYC).", "r²SCAN+U single point with band energies (20 atoms, 36 k-points, bands at 11 k-points, spin-polarised): 19 s on 4 vCPUs (AMD EPYC).", "r²SCAN+U+SOC single point with band energies (20 atoms, 36 k-points, bands at 11 k-points): 73 s on 16 vCPUs (AMD EPYC).", "Together these used 41 vCPU-minutes."]}}